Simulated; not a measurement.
{"subject": "A step of wet etching: the Si–Sb bond of SiH₂(OH)–SbH₂, attacked in water by NH₂O⁻, with 3 further water molecules", "context": "The cluster is a free molecule that stands for one site of antimony-doped silicon, with no lattice to hold it. The etchant is met in alkalis with hydroxylamine. Clusters and etchants are crossed systematically, so this needn't be a workable etch, and one step's rate isn't a film's etch rate.", "cluster_smiles": "O[SiH2:1][SbH2:2]", "etchant_smiles": "[O-:3]N", "numbered_atoms": "1 is the centre, 2 leaves it, and 3 or an atom like it attacks. Protons on N, O, S and halogens are free to move, so the names are of the starting forms.", "total_charge": -1, "method": {"search": "A learned potential (OrbMol-v2), with a correction for the solvent that we fitted to DFT, searched at random for the complexes, intermediates and saddles, with protons passing directly or by way of the other molecules. It kept only paths on which the named etchant breaks the named bond, though a water may bind the centre too, and which leave the cluster's other bonds whole. So an attack by another of the molecules, on another bond or on a capping group may be faster. Most of that search ran on a quicker network that we taught to copy the potential, which then refined the lowest. All structures are closed shells, so no path by way of radicals, or of the solid's own electrons and holes, was searched.", "structures_and_vibrations": "B3LYP-D4 in PySCF, in a C-PCM continuum of water with SMD's radii (but at least 2 Å for metals), then converged the lowest candidates, followed each saddle downhill to both its ends by relaxations in short steps, and gave the vibrations, by differences of its forces. Its basis is def2-SVP on H to F, and def2-TZVP on heavier atoms without the main groups' f functions, with diffuse functions on N, chalcogens and halogens. Every structure, vibration and energy here is from DFT or beyond. ", "energies": "Final energies are single points by PySCF, in the def2-TZVPD basis with density fitting, in SMD's continuum of water at 25 °C, with SMD18's radii for Br and I and at least 2 Å for each metal. Elements past Kr have def2's scalar-relativistic core potentials, and there is no other relativity, no spin–orbit coupling and no counterpoise correction. The second continuum is C-PCM, with 1.2 times the van der Waals radii (1.32 Å for H, and at least 2.4 Å for metals) and no surface tensions. The values in a vacuum are on the same structures. There most ions with two or more negative charges don't bind their last electrons, which only the basis holds in. CCSD(T) is a composite estimate of its basis limit in a vacuum, with ωB97M-V's solvation energy added: Hartree–Fock in quadruple zeta, MP2's correlation extrapolated from triple and quadruple zeta (both by PySCF), and Psi4's DLPNO-CCSD(T) less its local MP2 in triple zeta, with its normal cut-offs, but for a tight one on pairs and looser ones on triples. The bases are jun-cc-pV(n+d)Z for H, B to F and Al to Cl, cc-pwCVnZ for the d block, and aug-cc-pwCVnZ less its highest diffuse shell for the heavier p block, with core potentials from Cu on. The d block's outer cores and the heavier p block's d shells are correlated, and other cores are frozen. On 14 small reactions of ours, the local approximation was 0.014 eV (0.6% of their mean size) from canonical CCSD(T) on average, and at most 0.04 eV (3%), and bound every complex a little too weakly.", "charges_and_bond_orders": "Charges, Wiberg's bond orders (both in intrinsic atomic orbitals) and frontier levels are ωB97M-V's in SMD. Atoms are numbered by their lines in that point's own structure, and angles are in degrees.", "free_energies": "A free energy adds to each method's energy the zero-point and thermal terms of a rigid rotor and harmonic oscillator, with Grimme's free-rotor entropy for soft modes, at 1 mol/L. Each state is the lowest arrangement that was found for it, with no symmetry number or entropy of conformers, so values are for one bond. Changes of conformer and of hydrogen bonds, the moves of protons away from an intermediate's centre or within the reactants' and products' complexes, and a metal's uptake of water are all taken to be fast.", "barriers_and_rates": "The barrier is the largest rise in free energy along the path, from the separate reactants, their complex, or any intermediate that is reached before that rise's top. B3LYP-D4, with estimated thermal terms, judges which minima off the path are so reached. But where such a minimum seemed deep enough to raise the barrier, and its way in lay within about 30 kJ/mol of that top, ωB97M-V at 25 °C settles it for all methods. Every method's barrier is along the path that is lowest by ωB97M-V, which needn't be its own lowest. Rates are Eyring's, with no tunnelling or recrossing. The continuum is that of pure water at 25 °C at every temperature, which is a rough stand-in for a hot or concentrated bath, and its own entropy is counted in the energy. Bringing molecules together costs a gas's entropy here, so a barrier from the separate reactants probably grows too fast with temperature, by roughly 15 kJ/mol in 100 K, and these rates give no reliable activation energy."}, "known_errors": "These calculations missed their check against measurements, in every method. On 31 measured rates of molecules in water, ωB97M-V's barriers are 13 kJ/mol (17%) off on average, which is over a hundredfold in rate. It orders 49 of 53 clearly different pairs of molecules' rates rightly, but its differences are about as far off as the measured ones are large. Against 19 etch rates of Si, Ge and their compounds, each taken as one site's barrier, it's 27 kJ/mol (30%) off, and orders only 16 of 21 clear pairs rightly, so it doesn't predict selectivities. Its 22 activation energies are 30 kJ/mol (51%) too low on average. No molecule tested an oxidation, fluoride's attack on Si, or any bond of Si or Ge but Si–O, and nothing tested HfO₂, ZrO₂, a low-k film or any III–V compound but AlN. In our own tests, three new searches in place of the one, with an earlier and less thorough way of following them up, moved 102 barriers by 4 kJ/mol (6%) on average, 13 of them by over 10, and by at most 26. Converging and vibrating the structures again in a triple-zeta basis on every atom moved 21 smaller cases' barriers by 1.2 kJ/mol (1.4%) on average, and by at most 4. The forces leave out the grid's response. Adding it, on a finer grid, moved 34 structures' free energies by 0.3 kJ/mol on average (0.4% of a typical barrier), and by at most 3.", "separate_reactants": {"about": "The zero of every level is the cluster alone at 1 mol/L, and the etchant together with its waters at 1 mol/L, each in the continuum. The etchant's waters are arranged as in a further search, for forms with fewer hydrogen bonds, whose softer vibrations lower the free energy. ", "cluster": {"centre": "Si2", "centre's_charge": 0.86, "centre's_neighbours": [{"atoms": "Si2–Sb3", "group": "SbH₂, which leaves", "length_ang": 2.596, "bond_order": 0.99, "charge": 0.19}, {"atoms": "Si2–O1", "group": "OH", "length_ang": 1.67, "bond_order": 0.74, "charge": -0.91, "hydrogen_bonds_accepted": 0, "angle_from_the_leaving_atom": 115}, {"atoms": "Si2–H5", "group": "H", "length_ang": 1.489, "bond_order": 0.9, "charge": -0.18, "angle_from_the_leaving_atom": 109}, {"atoms": "Si2–H6", "group": "H", "length_ang": 1.483, "bond_order": 0.92, "charge": -0.16, "angle_from_the_leaving_atom": 111}], "highest_filled_eV": -8.729, "lowest_empty_eV": 1.001}, "etchant_with_its_waters": {"molecules": "H₂NO⁻ + 3 H₂O", "highest_filled_eV": -8.154, "imaginary_modes_counted_as_real_per_cm": ["20i"]}}, "mechanism": "associative: the centre takes a new group, and the bond breaks afterwards", "lowest_path_found": [{"point": "the reactants' complex", "molecules": "SbSiH₄O⁻ + H₃NO + 3 H₂O", "free_energy_at_25_C_kJ_per_mol": {"ωB97M-V": -11.7, "PBE0-D3(BJ)": -14.4, "r²SCAN-D4": -14.2, "LC-ωPBE-D3(BJ)": -11.4, "CCSD(T)": -13.3, "ωB97M-V in C-PCM": -19.4}, "energy_without_thermal_terms_by_ωB97M-V_kJ_per_mol": -77.7, "centre": "Si2", "centre's_charge": 0.87, "centre's_neighbours": [{"atoms": "Si2–Sb3", "group": "SbH₂, which leaves", "length_ang": 2.616, "bond_order": 0.93, "charge": 0.1}, {"atoms": "Si2–O1", "group": "O", "length_ang": 1.615, "bond_order": 0.89, "charge": -1.03, "hydrogen_bonds_accepted": 3, "angle_from_the_leaving_atom": 112}, {"atoms": "Si2–H10", "group": "H", "length_ang": 1.498, "bond_order": 0.88, "charge": -0.2, "angle_from_the_leaving_atom": 106}, {"atoms": "Si2–H11", "group": "H", "length_ang": 1.497, "bond_order": 0.88, "charge": -0.2, "angle_from_the_leaving_atom": 109}]}, {"point": "saddle 1", "what": "Between the two ends of its descents, Si2–O4 forms.", "unstable_mode_per_cm": "100i", "that_mode_mostly_changes": ["Si2–O4"], "free_energy_at_25_C_kJ_per_mol": {"ωB97M-V": 23.7, "PBE0-D3(BJ)": 22.8, "r²SCAN-D4": 19.8, "LC-ωPBE-D3(BJ)": 26.0, "CCSD(T)": 27.3, "ωB97M-V in C-PCM": 17.8}, "energy_without_thermal_terms_by_ωB97M-V_kJ_per_mol": -51.9, "centre": "Si2", "centre's_charge": 0.89, "centre's_neighbours": [{"atoms": "Si2–Sb3", "group": "SbH₂, which leaves", "length_ang": 2.597, "bond_order": 0.94, "charge": 0.12}, {"atoms": "Si2–O1", "group": "OH", "length_ang": 1.665, "bond_order": 0.76, "charge": -0.95, "hydrogen_bonds_accepted": 0, "angle_from_the_leaving_atom": 119}, {"atoms": "Si2–O4", "group": "O(N)", "length_ang": 2.423, "bond_order": 0.16, "charge": -0.64, "hydrogen_bonds_accepted": 2, "angle_from_the_leaving_atom": 77}, {"atoms": "Si2–H10", "group": "H", "length_ang": 1.509, "bond_order": 0.85, "charge": -0.23, "angle_from_the_leaving_atom": 104}, {"atoms": "Si2–H11", "group": "H", "length_ang": 1.487, "bond_order": 0.87, "charge": -0.21, "angle_from_the_leaving_atom": 112}]}, {"point": "intermediate 1", "what": "an adduct", "molecules": "SbSiH₇NO₂⁻ + 3 H₂O", "free_energy_at_25_C_kJ_per_mol": {"ωB97M-V": -23.3, "PBE0-D3(BJ)": -15.9, "r²SCAN-D4": -17.1, "LC-ωPBE-D3(BJ)": -13.0, "CCSD(T)": -23.4, "ωB97M-V in C-PCM": -35.4}, "energy_without_thermal_terms_by_ωB97M-V_kJ_per_mol": -87.6, "centre": "Si2", "centre's_charge": 1.17, "centre's_neighbours": [{"atoms": "Si2–Sb3", "group": "SbH₂, which leaves", "length_ang": 3.061, "bond_order": 0.47, "charge": -0.35}, {"atoms": "Si2–O1", "group": "OH", "length_ang": 1.683, "bond_order": 0.69, "charge": -0.88, "hydrogen_bonds_accepted": 1, "angle_from_the_leaving_atom": 88}, {"atoms": "Si2–O4", "group": "O(N)", "length_ang": 1.745, "bond_order": 0.55, "charge": -0.64, "hydrogen_bonds_accepted": 1, "angle_from_the_leaving_atom": 175}, {"atoms": "Si2–H10", "group": "H", "length_ang": 1.479, "bond_order": 0.86, "charge": -0.21, "angle_from_the_leaving_atom": 83}, {"atoms": "Si2–H11", "group": "H", "length_ang": 1.479, "bond_order": 0.86, "charge": -0.2, "angle_from_the_leaving_atom": 82}]}, {"point": "saddle 2", "what": "Between the two ends of its descents, Si2–Sb3 breaks.", "unstable_mode_per_cm": "41i", "that_mode_mostly_changes": ["Si2–Sb3"], "free_energy_at_25_C_kJ_per_mol": {"ωB97M-V": -12.7, "PBE0-D3(BJ)": -4.4, "r²SCAN-D4": -5.6, "LC-ωPBE-D3(BJ)": 0.8, "CCSD(T)": -12.5, "ωB97M-V in C-PCM": -27.5}, "energy_without_thermal_terms_by_ωB97M-V_kJ_per_mol": -86.0, "centre": "Si2", "centre's_charge": 1.22, "centre's_neighbours": [{"atoms": "Si2–Sb3", "group": "SbH₂, which leaves", "length_ang": 3.218, "bond_order": 0.36, "charge": -0.44}, {"atoms": "Si2–O1", "group": "OH", "length_ang": 1.674, "bond_order": 0.7, "charge": -0.88, "hydrogen_bonds_accepted": 1, "angle_from_the_leaving_atom": 86}, {"atoms": "Si2–O4", "group": "O(N)", "length_ang": 1.723, "bond_order": 0.6, "charge": -0.64, "hydrogen_bonds_accepted": 1, "angle_from_the_leaving_atom": 175}, {"atoms": "Si2–H10", "group": "H", "length_ang": 1.478, "bond_order": 0.87, "charge": -0.2, "angle_from_the_leaving_atom": 80}, {"atoms": "Si2–H11", "group": "H", "length_ang": 1.472, "bond_order": 0.87, "charge": -0.19, "angle_from_the_leaving_atom": 80}]}, {"point": "intermediate 2", "what": "an intermediate with the bond broken and a new group on the centre", "molecules": "SiH₅NO₂ + SbH₂⁻ + 3 H₂O", "free_energy_at_25_C_kJ_per_mol": {"ωB97M-V": -42.4, "PBE0-D3(BJ)": -33.5, "r²SCAN-D4": -35.4, "LC-ωPBE-D3(BJ)": -29.3, "CCSD(T)": -39.1, "ωB97M-V in C-PCM": -62.2}, "energy_without_thermal_terms_by_ωB97M-V_kJ_per_mol": -115.3, "centre": "Si2", "centre's_charge": 1.37, "centre's_neighbours": [{"atoms": "Si2–Sb3", "group": "SbH₂, which leaves", "length_ang": 4.477, "bond_order": 0, "charge": -0.59}, {"atoms": "Si2–O1", "group": "OH", "length_ang": 1.631, "bond_order": 0.81, "charge": -0.94, "hydrogen_bonds_accepted": 0, "angle_from_the_leaving_atom": 86}, {"atoms": "Si2–O4", "group": "O(N)", "length_ang": 1.676, "bond_order": 0.69, "charge": -0.66, "hydrogen_bonds_accepted": 0, "angle_from_the_leaving_atom": 121}, {"atoms": "Si2–H10", "group": "H", "length_ang": 1.475, "bond_order": 0.89, "charge": -0.19, "angle_from_the_leaving_atom": 126}, {"atoms": "Si2–H11", "group": "H", "length_ang": 1.478, "bond_order": 0.87, "charge": -0.21, "angle_from_the_leaving_atom": 25}]}, {"point": "saddle 3", "what": "Between the two ends of its descents, H15 moves from O1 to Sb3.", "unstable_mode_per_cm": "1248i", "that_mode_mostly_changes": ["O1–H15", "Sb3–H15"], "free_energy_at_25_C_kJ_per_mol": {"ωB97M-V": -10.5, "PBE0-D3(BJ)": -7.9, "r²SCAN-D4": -18.1, "LC-ωPBE-D3(BJ)": -2.1, "CCSD(T)": -8.5, "ωB97M-V in C-PCM": -22.8}, "energy_without_thermal_terms_by_ωB97M-V_kJ_per_mol": -69.2, "centre": "Si2", "centre's_charge": 1.34, "centre's_neighbours": [{"atoms": "Si2–Sb3", "group": "SbH₃, which leaves", "length_ang": 4.318, "bond_order": 0, "charge": -0.19}, {"atoms": "Si2–O1", "group": "O", "length_ang": 1.612, "bond_order": 0.88, "charge": -1.01, "hydrogen_bonds_accepted": 2, "angle_from_the_leaving_atom": 40}, {"atoms": "Si2–O4", "group": "O(N)", "length_ang": 1.687, "bond_order": 0.67, "charge": -0.67, "hydrogen_bonds_accepted": 0, "angle_from_the_leaving_atom": 73}, {"atoms": "Si2–H10", "group": "H", "length_ang": 1.488, "bond_order": 0.85, "charge": -0.23, "angle_from_the_leaving_atom": 127}, {"atoms": "Si2–H11", "group": "H", "length_ang": 1.485, "bond_order": 0.86, "charge": -0.21, "angle_from_the_leaving_atom": 122}], "other_changing_bonds": [{"atoms": "O1–H15", "length_ang": 1.32, "bond_order": 0.33}, {"atoms": "Sb3–H15", "length_ang": 1.949, "bond_order": 0.62}]}, {"point": "the products' complex", "molecules": "SiH₄NO₂⁻ + SbH₃ + 3 H₂O", "free_energy_at_25_C_kJ_per_mol": {"ωB97M-V": -76.2, "PBE0-D3(BJ)": -60.0, "r²SCAN-D4": -69.4, "LC-ωPBE-D3(BJ)": -67.0, "CCSD(T)": -71.9, "ωB97M-V in C-PCM": -71.0}, "energy_without_thermal_terms_by_ωB97M-V_kJ_per_mol": -133.5, "centre": "Si2", "centre's_charge": 1.33, "centre's_neighbours": [{"atoms": "Si2–Sb3", "group": "SbH₃, which leaves", "length_ang": 4.798, "bond_order": 0, "charge": 0.33}, {"atoms": "Si2–O1", "group": "O", "length_ang": 1.59, "bond_order": 0.99, "charge": -1.07, "hydrogen_bonds_accepted": 2}, {"atoms": "Si2–O4", "group": "O(N)", "length_ang": 1.697, "bond_order": 0.65, "charge": -0.67, "hydrogen_bonds_accepted": 0}, {"atoms": "Si2–H10", "group": "H", "length_ang": 1.492, "bond_order": 0.84, "charge": -0.24}, {"atoms": "Si2–H11", "group": "H", "length_ang": 1.49, "bond_order": 0.85, "charge": -0.23}]}], "barrier": {"at_25_C_kJ_per_mol": {"ωB97M-V": 35.4, "PBE0-D3(BJ)": 37.2, "r²SCAN-D4": 34.0, "LC-ωPBE-D3(BJ)": 37.4, "CCSD(T)": 40.6, "ωB97M-V in C-PCM": 39.4}, "range_over_the_methods_kJ_per_mol": 6.6, "that_range_as_percent_of_ωB97M-V's_barrier": 19, "by_ωB97M-V_it_runs": "from the reactants' complex to saddle 1", "its_parts_by_ωB97M-V_kJ_per_mol": {"energy_in_a_vacuum": 9.2, "the_continuum": 16.6, "zero_point_energy": 1.5, "thermal_enthalpy": -5.6, "minus_T_times_entropy": 13.7}, "the_same_rise_by_the_structures'_B3LYP-D4_kJ_per_mol": 49.8}, "rates": [{"celsius": 25, "barrier_by_ωB97M-V_kJ_per_mol": 35.4, "log10_of_the_rate_per_second_with_1_mol_per_L_of_etchant": {"ωB97M-V": 6.6, "PBE0-D3(BJ)": 6.3, "r²SCAN-D4": 6.8, "LC-ωPBE-D3(BJ)": 6.2, "CCSD(T)": 5.7, "ωB97M-V in C-PCM": 5.9}, "log10_of_the_dilute_rate_constant_from_the_separate_reactants_by_ωB97M-V_L_per_mol_s": 8.6}, {"celsius": 80, "barrier_by_ωB97M-V_kJ_per_mol": 37.2, "log10_of_the_rate_per_second_with_1_mol_per_L_of_etchant": {"ωB97M-V": 7.4, "PBE0-D3(BJ)": 7.1, "r²SCAN-D4": 7.6, "LC-ωPBE-D3(BJ)": 7.1, "CCSD(T)": 6.6, "ωB97M-V in C-PCM": 7.0}}], "net_reaction": {"about": "That bond's reaction with the neutral reagent, between separate molecules in the continuum with no explicit water, each at 1 mol/L but for water, which is pure. Against eight measured equilibria, ωB97M-V's net reactions are 28 kJ/mol (109%) too favourable for the four in which HF replaces a borate's OH, and 6 (47%) off on average for the rest.", "smiles": "NO + O[SiH2][SbH2] >> NO[SiH2]O + [SbH3]", "free_energy_at_25_C_kJ_per_mol": {"ωB97M-V": -74.7, "PBE0-D3(BJ)": -56.2, "r²SCAN-D4": -70.4, "LC-ωPBE-D3(BJ)": -64.4, "CCSD(T)": -71.1, "ωB97M-V in C-PCM": -76.1}, "energy_without_thermal_terms_by_ωB97M-V_kJ_per_mol": -69.3}, "other_saddles_or_held_points": {"about": "These are the structures' own B3LYP-D4 energies, with no thermal terms, above the reactants' complex. None is on the paths above.", "list": [{"between": ["the products' complex", "an intermediate with the bond broken and a new group on the centre"], "is_a_saddle": true, "energy_kJ_per_mol": 26.5, "changing_bonds_ang": ["Sb–H 1.99", "N–H 1.40"]}, {"between": ["the reactants' complex", "an intermediate with the bond broken and a new group on the centre"], "is_a_saddle": true, "energy_kJ_per_mol": 48.7, "changing_bonds_ang": ["Si–Sb 2.71", "Si–O 2.31"]}, {"between": ["an intermediate with the bond broken and a new group on the centre", "an adduct"], "is_a_saddle": true, "energy_kJ_per_mol": 49.8, "changing_bonds_ang": ["Si–Sb 3.11"]}]}, "starts_in_the_search": 9021, "series": ["SiH₂(OH) bound to a dopant, in which what changes is the group that leaves", "SiH₂(OH)–SbH₂ with each etchant"], "structures_ang": {"the separate cluster": ["O -0.702 0.194 1.533", "Si -0.836 0.371 -0.122", "Sb 1.322 -0.188 -1.454", "H -0.374 -0.653 1.872", "H -1.944 -0.478 -0.640", "H -1.207 1.795 -0.306", "H 2.279 0.631 -0.284", "H 1.463 -1.673 -0.599"], "the reactants' complex": ["O 0.395 -0.089 -0.855", "Si 0.329 -1.660 -0.486", "Sb -1.663 -2.191 1.126", "O -1.525 1.422 0.055", "N -1.318 1.587 1.458", "O 2.525 1.218 -0.030", "O 0.166 0.703 -3.379", "O 1.219 0.873 2.466", "H -0.760 0.848 -0.268", "H 1.560 -2.132 0.225", "H 0.206 -2.522 -1.703", "H -1.441 -3.886 0.903", "H -2.799 -2.134 -0.167", "H -2.087 1.092 1.923", "H -1.474 2.582 1.644", "H 3.300 0.671 -0.227", "H 1.740 0.704 -0.396", "H -0.727 0.451 -3.655", "H 0.237 0.385 -2.431", "H 0.316 1.097 2.115", "H 1.799 0.983 1.682"], "saddle 1": ["O -2.504 -1.097 0.378", "Si -1.167 -1.805 -0.317", "Sb -0.358 -0.967 -2.637", "O -0.275 0.388 0.193", "N -1.379 1.272 0.384", "O 3.282 0.832 1.263", "O 0.895 -0.018 2.479", "O 1.721 1.604 -0.928", "H -2.352 -0.107 0.496", "H -1.730 -3.175 -0.605", "H -0.026 -2.129 0.581", "H -1.465 0.346 -2.625", "H -1.459 -1.930 -3.555", "H -1.149 1.904 1.159", "H -1.454 1.865 -0.450", "H 2.524 0.485 1.786", "H 2.851 1.125 0.429", "H 0.402 0.106 1.599", "H 0.842 -0.968 2.661", "H 1.883 1.150 -1.768", "H 0.919 1.119 -0.524"], "intermediate 1": ["O 0.397 -0.657 -0.881", "Si -1.104 -0.155 -0.309", "Sb -2.387 -1.672 -2.638", "O -0.473 0.625 1.119", "N 0.462 1.686 0.881", "O 0.621 -0.852 3.113", "O 0.545 3.105 -1.546", "O 2.439 -1.260 0.959", "H 0.347 -1.161 -1.708", "H -1.718 1.017 -0.968", "H -1.950 -1.065 0.492", "H -1.244 -1.337 -3.895", "H -1.672 -3.228 -2.382", "H 1.392 1.282 1.039", "H 0.310 2.346 1.649", "H 0.082 -1.638 3.289", "H 0.112 -0.341 2.433", "H -0.311 2.997 -1.986", "H 0.461 2.580 -0.704", "H 1.913 -1.200 1.784", "H 1.776 -1.072 0.260"], "saddle 2": ["O -0.372 -0.620 -0.947", "Si -1.349 -0.344 0.383", "Sb -3.771 -1.290 -1.513", "O -0.161 0.252 1.480", "N 0.860 -0.656 1.937", "O 1.716 1.138 -1.581", "O 1.181 2.559 0.784", "O 2.980 -0.846 0.083", "H -0.870 -0.985 -1.698", "H -1.802 -1.549 1.110", "H -2.173 0.875 0.407", "H -3.417 -0.470 -2.997", "H -3.109 -2.757 -2.154", "H 1.254 -0.181 2.755", "H 2.230 -0.848 0.733", "H 1.596 1.767 -0.835", "H 0.947 0.535 -1.481", "H 0.541 3.282 0.698", "H 0.649 1.783 1.082", "H 0.369 -1.473 2.323", "H 2.703 -0.171 -0.569"], "intermediate 2": ["O 0.864 0.295 2.073", "Si 0.478 -1.286 1.963", "Sb -3.251 0.120 -0.076", "O 1.624 -2.181 1.128", "N 1.679 -1.936 -0.289", "O 1.227 1.883 -1.897", "O -0.196 2.112 0.470", "O -0.121 -0.475 -1.926", "H 0.470 0.973 1.443", "H 0.560 -1.887 3.308", "H -0.832 -1.465 1.304", "H -3.021 0.649 1.555", "H -4.247 1.501 -0.397", "H 1.724 -2.870 -0.706", "H 0.751 1.020 -2.028", "H 2.600 -1.515 -0.450", "H 0.905 2.461 -2.605", "H 0.332 2.138 -0.365", "H -1.043 1.681 0.204", "H -0.933 -0.228 -1.429", "H 0.430 -0.989 -1.280"], "saddle 3": ["O -0.406 1.675 0.912", "Si -1.919 1.163 1.130", "Sb 2.123 -0.333 1.391", "O -2.014 -0.469 1.547", "N -1.516 -1.371 0.541", "O 0.456 1.954 -1.610", "O -0.432 -0.673 -1.992", "O 1.748 -2.354 -1.858", "H 1.423 1.960 -1.550", "H -2.727 1.357 -0.103", "H -2.599 1.773 2.300", "H 3.180 0.622 0.415", "H 2.768 0.370 2.831", "H -0.711 -1.835 0.977", "H 0.609 0.877 1.190", "H -2.242 -2.088 0.453", "H 0.146 1.921 -0.662", "H -0.867 -0.845 -1.117", "H -0.096 0.250 -1.924", "H 0.975 -1.737 -1.908", "H 2.102 -2.218 -0.964"], "the products' complex": ["O 0.390 0.521 1.582", "Si -1.186 0.664 1.737", "Sb 1.526 0.416 -2.213", "O -2.045 0.867 0.289", "N -2.042 -0.282 -0.578", "O 2.001 2.529 1.039", "O -0.745 -2.754 0.048", "O 1.660 -1.679 1.020", "H 2.316 2.347 0.141", "H -1.799 -0.520 2.406", "H -1.611 1.911 2.435", "H 1.745 0.791 -3.879", "H 0.128 1.411 -2.132", "H -1.575 0.033 -1.435", "H -3.025 -0.421 -0.831", "H 0.580 -0.962 -2.606", "H 1.370 1.770 1.237", "H -1.218 -1.904 -0.129", "H 0.139 -2.464 0.369", "H 2.213 -1.457 0.256", "H 1.177 -0.816 1.244"]}, "run_times": ["search by a learned potential (OrbMol-v2) plus a model of solvation, 2 runs (13 to 21 atoms): 217 to 1,110 s each on 16 vCPUs (AMD EPYC).", "convergence of saddles, with the descents to their ends, by B3LYP-D4 in C-PCM water, in PySCF, 7 runs (21 atoms): 357 to 951 s each on 8 vCPUs (AMD EPYC, Intel Xeon).", "relaxation of the lowest candidates by B3LYP-D4 in C-PCM water, in PySCF, 4 runs (21 atoms): 330 to 371 s each on 8 vCPUs (AMD EPYC, Intel Xeon).", "vibrations by B3LYP-D4 in C-PCM water, in PySCF, 7 runs (21 atoms): 358 to 474 s each on 16 vCPUs (AMD EPYC, Intel Xeon).", "def2-TZVPD single points in PySCF, in four functionals in SMD water, and in ωB97M-V also in C-PCM and a vacuum, 13 runs (4 to 21 atoms): 24 to 500 s each on 4 vCPUs (AMD EPYC, Intel Xeon).", "search by a learned potential (OrbMol-v2) plus a model of solvation, 4 runs (4 to 9 atoms): 12 to 237 s each on 4 vCPUs (AMD EPYC, Intel Xeon).", "relaxation of the lowest candidates by B3LYP-D4 in C-PCM water, in PySCF, 5 runs (4 to 13 atoms): 12 to 147 s each on 4 vCPUs (AMD EPYC, Intel Xeon).", "vibrations by B3LYP-D4 in C-PCM water, in PySCF, 5 runs (4 to 13 atoms): 13 to 181 s each on 4 vCPUs (AMD EPYC, Intel Xeon)."]}